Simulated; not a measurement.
{"formula": "SiTe", "space_group": "Cmc2_1", "property": "infrared spectrum", "method": {"name": "r²SCAN+rVV10, from the harmonic vibrations at Γ and the Born charges, with the response to a field in r²SCAN", "program": "dft", "known_error": "In our tests of r²SCAN on 200 measured infrared and Raman lines of 41 crystals, half of the frequencies were within 1.6% and nine in ten within 7%, soft ones worst, but no intensity was compared with a measurement."}, "notes": ["Only a few kinds of bond are examined in naming a mode's motion, so it may also stretch others.", "The lines are at their harmonic, transverse frequencies. Stability away from Γ wasn't calculated. Intensities are areas, averaged over directions and for a mole of the formula as it's written. A relative one has the largest as 100, and is null where symmetry forbids the line. Brackets give the direction of the field that is absorbed. Only the main shares of the kinetic energy are given.", "The values leave out spin–orbit coupling.", "The remaining notes are on the crystal's structure and ground state.", "Without spin–orbit coupling, a narrow gap in r²SCAN+rVV10 of a compound of Sb, Te, Hg or Tl can be too wide as well as too narrow."], "structure": {"cell": {"a": 3.839, "b": 14.69, "c": 4.066}, "sites": [["Si", "4a", 0, 0.0414, 0], ["Te", "4a", 0, 0.3496, 0.3936]], "relaxed_in": "r²SCAN+rVV10", "starting_structure": "a calculated one from the Alexandria database"}, "values": {"infrared_active_lines": 7, "strongest_line_cm-1": 306, "its_intensity_km_per_mol": 186, "total_intensity_km_per_mol": 252, "highest_polar_longitudinal_frequency_cm-1": 510, "lines": [{"frequency_cm-1": 58, "symmetry": "B2 (∥ b)", "relative_intensity": 0, "raman_active": true, "kinetic_energy": "Te 99%"}, {"frequency_cm-1": 69, "symmetry": "A1 (∥ c)", "relative_intensity": 13, "raman_active": true, "kinetic_energy": "Si 52%, Te 48%"}, {"frequency_cm-1": 88, "symmetry": "A2", "relative_intensity": null, "raman_active": true, "kinetic_energy": "Te 87%"}, {"frequency_cm-1": 135, "symmetry": "A1 (∥ c)", "relative_intensity": 3, "raman_active": true, "kinetic_energy": "Te 66%, Si 34%"}, {"frequency_cm-1": 306, "symmetry": "B1 (∥ a)", "relative_intensity": 100, "raman_active": true, "kinetic_energy": "Si 82%, Te 18%"}, {"frequency_cm-1": 312, "symmetry": "A2", "relative_intensity": null, "raman_active": true, "kinetic_energy": "Si 87%"}, {"frequency_cm-1": 340, "symmetry": "B2 (∥ b)", "relative_intensity": 6, "raman_active": true, "kinetic_energy": "Si 82%, Te 18%"}, {"frequency_cm-1": 440, "symmetry": "A1 (∥ c)", "relative_intensity": 5, "raman_active": true, "kinetic_energy": "Si 96%"}, {"frequency_cm-1": 508, "symmetry": "B2 (∥ b)", "relative_intensity": 8, "raman_active": true, "kinetic_energy": "Si 99%", "motion": "stretches Si–Si"}]}, "ground_state": {"method": "r²SCAN+rVV10", "program": "dft", "energy_above_hull_meV_per_atom": 58, "magnetic_order": "none"}, "notes_on_the_results": {"notes": ["By symmetry, the optical modes are 2A2, seen in Raman spectra alone; and 3A1 + B1 + 3B2, seen in both Raman and infrared spectra.", "The Born charges, as means over directions and each element's atoms, are 1.18 for Si and −1.18 for Te. A line's dipole needn't follow from the mean Born charges, since their principal values run from 0.17 to 2.09 for Si and from −2.09 to −0.47 for Te.", "The remaining notes are on the crystal's structure and ground state.", "The crystal's relaxation began in space group P2_1 with 4 atoms in the primitive cell, and ended within 0.03 Å of the higher symmetry of space group Cmc2_1."]}, "run_times": {"this_property": ["r²SCAN+rVV10 finite-difference Γ-point phonons with their ground state (4 atoms, 336 k-points): 24 s on 16 vCPUs (AMD EPYC).", "r²SCAN DFPT permittivity and Born charges with their ground state (4 atoms, 336 k-points, further k-points of its own for the field's response): 28 s on 16 vCPUs (AMD EPYC).", "Together these used 14 vCPU-minutes."]}}